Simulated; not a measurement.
{"formula": "Li2Mg3H8", "space_group": "Cmce", "property": "orbital make-up of the electronic states", "method": {"name": "r²SCAN, with Löwdin's projections of the states", "program": "our DFT code", "known_error": "In our tests on 61 crystals, our DFT code and VASP agreed within 0.05 eV on a centre and 1 point on a share nine times in ten, but another choice of orbitals often changes a share by 10 to 60% of itself, and typically moves a centre by 0.1 eV, or by 0.3 for an early metal's d and 0.7 for a metal's p."}, "notes": ["Our DFT code projects the states on free atoms' orbitals, made orthogonal by Löwdin's method, and our own script averages over energy, so counts and shares are approximate.", "A shell's centre is the mean energy of the middle 80% of its filled states, over all its element's atoms, and its marks are the means around their 10% and 90% points. Its count includes its share of the bonds, so a formally empty shell has one too.", "Energies are from the valence-band top, and states are counted down to −12 eV. A shell may have gaps between its marks, so its centre is a mean and needn't be a level. Weight in a distant band can pull a mark far out, and the centre too.", "The shares of the highest filled and the lowest empty state are means over any states that are degenerate with them. Those within 0.3 eV can differ, since a flatter band nearby can outweigh that state.", "The remaining notes are on the crystal's structure and ground state.", "The gap in r²SCAN is typically 20 to 30% too narrow, by our tests."], "caution": "Some of these results are doubtful; see the notes after them.", "structure": {"cell": {"a": 5.934, "b": 11.318, "c": 8.172}, "sites": [["Li", "8f", 0, 0.1192, 0.391], ["Mg", "4a", 0, 0, 0], ["Mg", "8e", 0.25, 0.3546, 0.25], ["H", "8f", 0, 0.0176, 0.7601], ["H", "8f", 0, 0.2506, 0.2549], ["H", "16g", 0.2407, 0.1158, 0.9812]], "relaxed_in": "r²SCAN", "starting_structure": "a calculated one from the Alexandria database"}, "values": {"filled_shells": {"H 1s": {"electrons_per_atom": 1.7, "centre_eV": -1.66, "lower_mark_eV": -4.1, "upper_mark_eV": -0.4}}, "shares_within_0.3_eV_of_the_valence_band_top_percent": {"H 1s": 95, "the rest": 5}, "shares_within_0.3_eV_of_the_conduction_band_bottom_percent": {"H 1s": 7, "the rest": 93}, "shares_of_the_highest_filled_state_percent": {"H 1s": 98, "the rest": 2}, "shares_of_the_lowest_empty_state_percent": {"H 1s": 7, "the rest": 93}}, "ground_state": {"method": "r²SCAN", "program": "our DFT code", "energy_above_hull_meV_per_atom": 36, "magnetic_order": "none"}, "notes_on_the_results": {"notes": ["The rest of the states lies in shells that aren't named, such as most elements' outer s, or in no orbital, as between the atoms. At the conduction-band bottom it is so large that the named shells are a poor description. Most metals' empty p shells aren't projected on, so their neighbours' counts and shares take in part of that weight."]}, "run_times": {"this_property": ["Our DFT code, r²SCAN single point with density of states (26 atoms, 75 k-points, 847-point k-mesh for the density of states): 14 s on 16 vCPUs (Intel Xeon)."]}}